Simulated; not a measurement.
{"formula": "Cu3Sn", "space_group": "P6_3/mmc", "property": "barrier to an atom's migration", "of": {"atom": "Cu", "mechanism": "vacancy", "path": "the easiest"}, "method": {"name": "r²SCAN in a supercell, on paths from nudged elastic bands in the learned potential PET-MAD", "program": "The DFT code, with UPET 0.3.1 and ASE 3.30 for the paths", "known_error": "For vacancies in eight pure metals in our tests, plain r²SCAN missed measured barriers by 0.12 eV on average."}, "notes": ["The barrier is the least energy, above the lowest form of one isolated vacancy, at which the hops that were found join into an endless path. The energy to make the vacancy, its binding to other defects, and zero-point motion are left out.", "The supercell has 48 atoms and repeats every 9.5 Å, with the crystal's lattice held. The vacancy is neutral, since the crystal is a metal.", "The potential's own figures, the neighbours at the saddle and the size corrections come from structures that the learned potential PET-MAD relaxed and DFT didn't. The potential was trained on r²SCAN.", "For the vacancy and the saddle, DFT's energy is that of a structure which the potential relaxed and DFT didn't, since DFT's forces on it were already small. Only hops between Cu's own sites were tried, though in an alloy a path through another element's may be lower.", "Each energy has its own size correction, for the strain between the defect and its periodic copies, which the potential finds in a cell of 288 atoms.", "The search follows a limited number of forms and hops, and can miss a lower path.", "Fixed settings of the search for hops, unless a run says otherwise: BFGS relaxes the defect's forms to 0.015 eV/Å or for 150 steps, whichever comes first. Each hop is first relaxed halfway along, in up to 5 of the roomiest ways past the atoms in between. Only hops that may bear on a barrier, and a few more, get a band, by one of those ways. Another way gets one only if its middle lies below that band's top, so a lower way can be missed. A band starts with 5 to 9 images between its ends, and has springs of 1 eV/Å² and the improved tangent. FIRE moves it to 0.3 eV/Å or for 25 steps, and then, with its top image climbing and looser limits for the others, to 0.04 eV/Å or for 80 steps. A band that passes a resting place is split there. A top image that hasn't settled is then moved on its own, by BFGS. A hop is given up if its ends relax to other places, if over 0.12 eV/Å is left on its top image, or if an atom jumps over 2.2 Å between images. In a larger cell BFGS relaxes each form and saddle to 0.01 eV/Å or for 110 steps, with a saddle kept from moving along its band. Any band still running 120 minutes into the search is stopped, and so is any relaxation at 180 minutes.", "Fixed settings of DFT's correction of a hop: it takes up to 10 quasi-Newton steps, which start from the potential's force constants and move no atom over 0.2 Å. They end once the next is predicted to change the energy by under 0.02 eV, or 0.06 after the last that is allowed, and that change is added. A saddle whose first forces reach 0.15 eV/Å (rms) is also tested by a step off it, if any step is left.", "The values leave out spin–orbit coupling.", "The remaining notes are on the crystal's structure and ground state.", "r²SCAN puts grey tin, the reference for Sn, about 0.1 eV per atom too far below white tin, the metal (against the real difference in Mehl et al., arXiv:2010.07168). So a metal's formation energy can be about 0.1 eV too high for each Sn atom, as our fit to measured intermetallics also finds, with a wide scatter. That changes its energy above the hull only where elemental Sn is a competing phase."], "structure": {"cell": {"a": 5.512, "c": 4.27}, "sites": [["Cu", "6h", 0.8446, 0.6892, 0.25], ["Sn", "2c", "1/3", "2/3", 0.25]], "relaxed_in": "r²SCAN", "starting_structure": "a calculated one from the Materials Project"}, "values": {"barrier_eV": 0.52, "path_crosses_the_crystal": "along c", "hops_calculated_in_DFT": [{"between": "two Cu sites", "length_Å": 2.6, "saddle_above_the_lowest_form_eV": 0.52}], "neighbours_of_the_moving_atom": {"at_the_limiting_saddle": "4 Cu at 2.37 to 2.54 Å and 2 Sn at 2.57 Å", "nearest_other_atom_there": "Cu at 3.21 Å", "nearest_Cu_there_had_they_not_moved": "2.11 to 2.68 Å", "nearest_Cu_when_it_is_on_its_lattice_site": "8 at 2.57 to 2.94 Å"}, "size_correction_in_the_barrier_eV": 0.0, "by_the_learned_potential_alone": {"barrier_eV": 0.52, "energies_along_the_limiting_hop_without_size_correction_eV": [0.0, 0.14, 0.41, 0.52, 0.38, 0.12, 0.0], "limiting_hop_bows_by_Å": 0.2}}, "ground_state": {"method": "r²SCAN", "program": "dft", "energy_above_hull_meV_per_atom": 26, "magnetic_order": "none"}, "notes_on_the_results": {"notes": ["On the potential's vacancy and saddle, r²SCAN found forces of 0.03 eV/Å (rms), for which the change from relaxing, under 0.02 eV, was only estimated.", "Of 5 candidate hops, the potential has a finished band for 4. With no correction for the cell's size, it has the limiting hop's top at 0.52 eV. The lowest hops that this calculation left to the potential are one of 2.57 Å along a, with its top at 0.10 eV; one of 2.94 Å along a, at 1.10 eV; one of 3.66 Å, at 1.55 eV. Those with no finished band include one of 3.93 Å, whose roughly relaxed middle lies at 2.63 eV.", "Joining hops into one network in all three directions takes 1.08 eV, by a calculation that rests partly on structures which only the potential relaxed.", "In the supercell the potential has 0.52 eV for the saddle that limits its own easiest path, and on the same structures, with no atom moved, a second potential, PET-OMat, has 0.52 eV."]}, "run_times": {"this_property": ["The learned potential PET-MAD, relaxations and nudged elastic bands for a vacancy's hops, then single points of the smaller cell in PET-OMat (47 atoms, at least 4 paths, minima and saddles relaxed again with 287 atoms): 2.3 min on 16 vCPUs (AMD EPYC).", "The learned potential PET-MAD, finite-difference Hessian to precondition DFT's steps, 2 runs (47 atoms): 29 to 35 s each on 4 vCPUs (Intel Xeon).", "r²SCAN single point, 2 runs (47 atoms, 108 k-points): 1.7 to 2.3 min each on 16 vCPUs (AMD EPYC).", "Together these used 1.8 vCPU-hours."]}}